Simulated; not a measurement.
{"formula": "SrPd2Ge", "space_group": "Pnma", "property": "Bader charges", "method": {"name": "r²SCAN, with Bader's analysis of the density", "program": "our DFT code", "known_error": "In our tests on over 100 crystals, our DFT code's and VASP's mean charges of an element differed by 0.01 e in the median, and by about 0.3 e at most, in perchlorates, where our DFT code's match a calculation with all the electrons."}, "notes": ["A Bader charge is not an oxidation state: in a salt it's usually smaller, and in an alloy it also counts how the atoms share the space.", "Our own script averages the atoms' charges, and gives any maximum of the density on a bond between two like atoms of a non-metal or metalloid to those atoms.", "Electrons between the atoms, as in an electride, count as an atom's unless the density has a maximum there."], "values": {"mean_charges_e": {"Sr": 1.37, "Pd": -0.62, "Ge": -0.12}, "mean_basin_volumes_Å3": {"Sr": 17.8, "Pd": 21.9, "Ge": 18.2}}, "structure": {"cell": {"a": 7.739, "b": 6.986, "c": 5.914}, "sites": [["Sr", "4c", 0.023, 0.25, 0.1377], ["Pd", "8d", 0.1639, 0.0558, 0.5968], ["Ge", "4c", 0.3689, 0.25, 0.86]], "relaxed_in": "r²SCAN", "starting_structure": "a calculated one from the Alexandria database"}, "ground_state": {"method": "r²SCAN", "program": "our DFT code", "energy_above_hull_meV_per_atom": 6, "magnetic_order": "none"}, "run_times": {"this_property": ["Our DFT code, r²SCAN single point with Bader charges (16 atoms, 300 k-points): 22 s on 16 vCPUs (AMD EPYC)."]}}